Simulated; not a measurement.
{"formula": "Ce5Gd2O13", "space_group": "R3m", "property": "magnetic ground state among collinear orders", "method": {"name": "r²SCAN", "program": "dft", "known_error": "On compounds whose moments are Gd's in our tests, it told rightly whether a magnet has a net moment or is an antiferromagnet in 74 of 88, and gave a net moment to 14 of the 68 antiferromagnets."}, "notes": ["The moments are spins alone, and a site's is that within a sphere whose radius is about 0.4 of its atom's shortest bond.", "A label such as Gd1 counts that element's sites, in the structure's order.", "The gap in r²SCAN is typically 20 to 30% too narrow, by our tests."], "caution": "Some of these results are doubtful; see the notes after them.", "values": {"magnetic_order": "antiferromagnetic", "kind_of_order_is_decided_in_this_method": false, "net_moment_μB_per_formula_unit": 0.0, "site_moments_μB": {"Gd1": [6.86, -6.86], "Gd2": [6.78, -6.78]}, "list_of_orders": [{"order": "the ground state's order (spins opposed in 2/3 of the Gd1–Gd1 pairs at 3.83 Å, 2/3 of the Gd1–Gd2 pairs at 4.06 Å and all at 18.82 Å)", "energy_meV_per_magnetic_atom": -1.1}, {"order": "spins opposed in 2/3 of the Gd1–Gd1 pairs at 3.83 Å, 2/3 of the Gd1–Gd2 pairs at 4.06 Å and none at 18.82 Å", "energy_meV_per_magnetic_atom": -1.1}, {"order": "spins opposed in 2/3 of the Gd1–Gd1 pairs at 3.83 Å, 1/3 of the Gd1–Gd2 pairs at 4.06 Å and none at 18.82 Å", "energy_meV_per_magnetic_atom": -1.0}, {"order": "parallel spins", "energy_meV_per_magnetic_atom": 0}]}, "structure": {"cell": {"a": 3.825, "c": 66.673}, "sites": [["Ce", "3a", 0, 0, 0], ["Ce", "3a", 0, 0, 0.142], ["Ce", "3a", 0, 0, 0.286], ["Ce", "3a", 0, 0, 0.4281], ["Ce", "3a", 0, 0, 0.7141], ["Gd", "3a", 0, 0, 0.574], ["Gd", "3a", 0, 0, 0.8563], ["O", "3a", 0, 0, 0.0364], ["O", "3a", 0, 0, 0.1076], ["O", "3a", 0, 0, 0.1831], ["O", "3a", 0, 0, 0.2511], ["O", "3a", 0, 0, 0.3223], ["O", "3a", 0, 0, 0.3935], ["O", "3a", 0, 0, 0.4643], ["O", "3a", 0, 0, 0.6084], ["O", "3a", 0, 0, 0.6794], ["O", "3a", 0, 0, 0.7505], ["O", "3a", 0, 0, 0.8209], ["O", "3a", 0, 0, 0.8884], ["O", "3a", 0, 0, 0.9654]], "relaxed_in": "r²SCAN", "starting_structure": "a calculated one from the Materials Project"}, "ground_state": {"method": "r²SCAN", "program": "dft", "energy_above_hull_meV_per_atom": 38}, "notes_on_the_results": {"notes": ["By their coarse meshes of k-points, the list's energies can be several meV off.", "The magnetic order is undecided, since the lowest states are too close to rank with confidence. One of them has a net moment of 7.0 μB per formula unit, and the values are for another. Spins are opposed in 2/3 of the Gd1–Gd1 pairs at 3.83 Å and in 2/3 of the Gd2–Gd2 pairs at 3.83 Å. The spins form alternating (011) layers, 1.1 Å apart.", "This is the lowest state found from nine collinear starts. The list's distances and energies, per Gd, are from rougher runs with fewer k-points, on the structure relaxed from parallel spins. With the full k-points, and relaxed only where that promised a gain, this state lies 1.1 meV per Gd below parallel spins. Relaxing this order promised next to no gain, so its structure is the one to which the parallel start relaxed. The list leaves out further states, from −1.0 up."]}}